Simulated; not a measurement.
{"formula": "CaB2O4", "space_group": "Pbcn", "property": "Seebeck coefficient against doping and temperature", "of": {"carriers": "electrons"}, "method": {"name": "Boltzmann equation at a constant relaxation time, on HSE06's bands with spin–orbit coupling", "program": "The DFT code and BoltzTraP2 26.3.1", "known_error": "In our only tests with gaps over 1 eV in r²SCAN, on three oxides and TiCoSb, whose gaps reach 2.2 eV, it fell short of all 14 measured coefficients, typically by a third. Our tests had bands that were fitted to HSE06's levels at fewer k-points. Our checks add no k-points between the lines that a note describes, so a value can occasionally be off by several times what they show, above all where many bands cross near an edge, as in a supercell."}, "notes": ["Each mass is that of one parabolic band with as many electrons and the same conductivity or Seebeck coefficient.", "The values without an axis are for grains of all orientations side by side.", "While one sign of carrier conducts, the coefficient depends on how the relaxation time changes with energy, and not on its length. The second set of values has scattering in proportion to the density of states, which in doped crystals missed measurements by more, nearly always falling short, and sometimes had the wrong sign.", "The highest power factor is sought among the dopings of 10¹⁷ to 10²¹ per cm³ that give the coefficient the carriers' own sign, and leave the Fermi level within 0.5 eV of the gap.", "Doping only moves the Fermi level in the static crystal's bands, which is crude at 10²¹ per cm³. Phonon drag and polarons are left out, and whether the crystal can be so doped or so heated isn't calculated.", "The remaining notes are on the crystal's structure and ground state.", "A real form can lie above another if it is made at high pressure or temperature. DFT can also misrank two forms, as r²SCAN puts rutile above anatase, and hcp Co above bcc.", "The gap in r²SCAN is typically 20 to 30% too narrow, by our tests."], "caution": "Some of these results are doubtful; see the notes after them.", "values": {"net_doping_per_cm3": [1e+18, 1e+19, 1e+20, 1e+21], "seebeck_coefficient_microvolt_per_K": {"300 K": [-413, -221, -73, null], "600 K": [-503, -307, -131, null], "900 K": [-557, -360, -175, null]}, "seebeck_coefficient_with_scattering_by_density_of_states_microvolt_per_K": {"300 K": [-368, -180, -48, null], "600 K": [-456, -262, -94, null], "900 K": [-508, -311, -131, null]}, "seebeck_coefficient_by_axis_microvolt_per_K": {"a": {"300 K": [-412, -220, -72, null], "600 K": [-502, -306, -130, null], "900 K": [-555, -358, -173, null]}, "b": {"300 K": [-413, -221, -73, null], "600 K": [-503, -307, -131, null], "900 K": [-557, -360, -175, null]}, "c": {"300 K": [-414, -222, -73, null], "600 K": [-504, -308, -132, null], "900 K": [-558, -361, -176, null]}}, "conductivity_over_relaxation_time_1e18_per_ohm_m_s": {"300 K": [0.054, 0.54, 5.2, null], "600 K": [0.053, 0.52, 5.1, null], "900 K": [0.051, 0.51, 5.0, null]}, "conductivity_over_relaxation_time_by_axis_1e18_per_ohm_m_s": {"a": {"300 K": [0.041, 0.41, 3.9, null], "600 K": [0.04, 0.4, 3.8, null], "900 K": [0.039, 0.38, 3.7, null]}, "b": {"300 K": [0.047, 0.47, 4.5, null], "600 K": [0.046, 0.46, 4.4, null], "900 K": [0.045, 0.44, 4.3, null]}, "c": {"300 K": [0.073, 0.73, 7.2, null], "600 K": [0.072, 0.72, 7.1, null], "900 K": [0.071, 0.71, 7.0, null]}}, "fermi_level_above_the_conduction_band_bottom_eV": {"300 K": [-0.06, 0.01, 0.14, null], "600 K": [-0.17, -0.05, 0.12, null], "900 K": [-0.31, -0.12, 0.1, null]}, "conductivity_mass_in_electron_masses": {"300 K": [0.52, 0.53, 0.54, null], "600 K": [0.54, 0.54, 0.55, null], "900 K": [0.55, 0.55, 0.56, null]}, "seebeck_mass_in_electron_masses": {"300 K": [0.53, 0.54, 0.54, null], "600 K": [0.54, 0.54, 0.55, null], "900 K": [0.55, 0.55, 0.55, null]}, "highest_power_factor_over_relaxation_time_1e10_W_per_m_K2_s": {"300 K": 3.1, "600 K": 8.8, "900 K": 16}, "doping_at_that_power_factor_per_cm3": {"300 K": 4e+19, "600 K": 1e+20, "900 K": 2e+20}, "seebeck_coefficient_at_that_power_factor_microvolt_per_K": {"300 K": -129, "600 K": -129, "900 K": -135}, "gap_of_these_bands_eV": 7.13}, "structure": {"cell": {"a": 11.601, "b": 4.284, "c": 6.19}, "sites": [["Ca", "4c", 0, 0.2258, 0.25], ["B", "8d", 0.1924, 0.3287, 0.6263], ["O", "8d", 0.0864, 0.2278, 0.5906], ["O", "8d", 0.2079, 0.3482, 0.1493]], "relaxed_in": "r²SCAN", "starting_structure": "a measured one from the Crystallography Open Database"}, "ground_state": {"method": "r²SCAN", "program": "dft", "energy_above_hull_meV_per_atom": 22, "magnetic_order": "none"}, "notes_on_the_results": {"notes": ["HSE06's levels were calculated at every k-point. A rough fit to them, from r²SCAN's bands, served only to choose the first of those k-points.", "The bands have a gap of 7.13 eV, against a gap of 5.97 eV in r²SCAN with spin–orbit coupling.", "Within 0.3 eV of their bottom, the conduction bands have minima at Γ (one valley).", "The sums count the calculated bands' states within 1.2 eV of the band edges, with BoltzTraP2's limit on the Fermi function's argument (fd._FD_XMAX) set to 60. For the second set, our script finds the mean squared velocity at each energy in bins of 0.005 meV, on up to eight randomly shifted k-meshes.", "BoltzTraP2 interpolated the bands from 567 k-points that symmetry leaves distinct, and misses further points near the edges by about 1 meV. The crystal's lattice planes lie up to 11.6 Å apart, so each k-point near a band edge was put on a line of 16 across the zone, at right angles to those planes. As a check, the sums were repeated with lines of half as many, and with a Fourier series that is smoother from one line to the next, each time with other random shifts. That changes the given tables of Seebeck coefficients and conductivities by 2% or less, with a coefficient's size taken as at least 86 μV/K and at most 500.", "A null Seebeck coefficient at one doping is where the Fermi level would lie over 0.5 eV beyond the gap, which wasn't calculated.", "The remaining notes are on the crystal's structure and ground state.", "The crystal lies 22 meV per atom above another structure of this formula, a measured one (COD 9009534) in space group Pccn."]}, "run_times": {"this_property": ["r²SCAN+SOC single point with band energies, 6 runs (28 atoms, 36 k-points): from 18 s (bands at 8 k-points) to 40 s (bands at 49 k-points) on 16 vCPUs (AMD EPYC), summing to 2.9 min.", "Gaussian-process model of a hybrid's correction to the bands, 3 runs: 1 to 2 s each on 4 vCPUs (AMD EPYC), summing to 5 s.", "HSE06+SOC single point with band energies, 3 runs (28 atoms, 18 k-points, light settings): from 76 s (bands at 12 k-points) to 88 s (bands at 9 k-points) on 32 vCPUs (AMD EPYC), summing to 4.0 min.", "HSE06+SOC single point with band energies, 10 runs (28 atoms, 18 k-points, light settings): from 4.5 min to 14 min (both of those: bands at 53 k-points) on 32 vCPUs (Intel Xeon), summing to 1.7 h.", "BoltzTraP2, band interpolation and Boltzmann transport, 3 runs (28 atoms, 20 bands): from 41 s (307 irreducible k-points) to 45 s (567 irreducible k-points) on 4 vCPUs (AMD EPYC), summing to 2.1 min.", "BoltzTraP2, band interpolation and search for valleys (28 atoms, 20 bands, 114 irreducible k-points): 3 s on 4 vCPUs (AMD EPYC).", "Together these used 58 vCPU-hours."]}}